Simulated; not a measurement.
{"formula": "C2H3KS3", "space_group": "P2_1/c", "property": "effective masses", "method": {"name": "r²SCAN+rVV10 without spin–orbit coupling or phonons, as the bare bands' conductivity masses, averaged over each edge's carriers at 300 K", "program": "The DFT code and BoltzTraP2 26.3.1"}, "notes": ["The layers lie in the bc plane.", "A carrier's mass is the harmonic mean over directions.", "The distance to the next band is the least at one k-point, among the states within 0.1 eV of the edge.", "Coordinates of k are in the reciprocal axes of the conventional cell.", "The remaining notes are on the crystal's structure and ground state.", "The gap in r²SCAN+rVV10 is typically 20 to 30% too narrow, by our tests."], "caution": "Some of these results are doubtful; see the notes after them.", "structure": {"cell": {"a": 7.552, "b": 6.519, "c": 12.718, "beta": 91.39}, "sites": [["K", "4e", 0.0022, 0.1793, 0.1181], ["C", "4e", 0.2067, 0.1964, 0.3835], ["C", "4e", 0.4541, 0.5388, 0.1656], ["H", "4e", 0.3879, 0.0315, 0.7319], ["H", "4e", 0.4165, 0.0383, 0.5923], ["H", "4e", 0.4216, 0.7014, 0.1603], ["S", "4e", 0.0189, 0.679, 0.1285], ["S", "4e", 0.3122, 0.0096, 0.3078], ["S", "4e", 0.3205, 0.1297, 0.9548]], "relaxed_in": "r²SCAN+rVV10", "starting_structure": "a measured one from the Crystallography Open Database"}, "values": {"electron_mass_mₑ": 3.4, "electron_masses_by_direction_mₑ": {"along b": 2.0, "along c": 2.8, "normal to the bc plane": 40}, "electron_mass_within_layers_mₑ": 2.3, "electron_density_of_states_mass_mₑ": 7.2, "effective_density_of_conduction_states_at_300_K_per_cm3": 4.9e+20, "conduction_bottom_at": "near k = (0, 0.4, 0)", "distance_to_the_next_conduction_band_eV": 0.0, "hole_mass_mₑ": 12, "hole_masses_by_direction_mₑ": {"at 16° from a": 6.1, "at 16° from the normal to the ab plane": 21, "along b": 32}, "hole_mass_within_layers_mₑ": 23, "hole_density_of_states_mass_mₑ": 12, "effective_density_of_valence_states_at_300_K_per_cm3": 1e+21, "valence_top_at": "near k = (0.38, 0, −0.16)", "distance_to_the_next_valence_band_eV": 0.0}, "ground_state": {"method": "r²SCAN+rVV10", "program": "dft", "energy_above_hull_meV_per_atom": 99, "magnetic_order": "none"}, "notes_on_the_results": {"on_the_method": {"known_error": "We have no test on bands as narrow as its electrons' and holes', whose masses depend strongly on the functional, and whose real carriers often hop as small polarons."}}, "run_times": {"this_property": ["r²SCAN+rVV10 single point with band energies, 7 runs (36 atoms, 18 k-points): from 6 s (bands at 2 k-points) to 48 s (bands at 264 k-points) on 16 vCPUs (AMD EPYC), summing to 3.6 min.", "BoltzTraP2, band interpolation and Boltzmann transport (36 atoms, 10 bands, 613 irreducible k-points): 19 s on 4 vCPUs (AMD EPYC).", "Together these used 59 vCPU-minutes."]}}